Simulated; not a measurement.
{"formula": "BiInO3", "space_group": "Pna2_1", "property": "core-level shift in X-ray photoemission", "of": {"line": "In 3d", "reference": "indium, in space group 139"}, "method": {"name": "r²SCAN without spin–orbit coupling, with a core electron taken out of one atom in a supercell of 80 atoms, and the valence electrons relaxed (ΔSCF). Our own script subtracts the reference crystal's result", "program": "VASP 6.6.1, with our DFT code and pydefect 0.10.1 for a charged supercell's images", "known_error": "In our tests on 16 lines of oxides with a gap, 11 shifts were 0.4 to 1.5 eV above the measured ones, by 1.1 on average, and the others, which were Ti's and those of the narrow-gap Bi₂O₂Se, were up to 0.8 below them."}, "notes": ["The hole leaves the supercell charged. The screening part includes a correction of +0.37 eV for its periodic images, with the electrons' permittivity of 5.2 to 5.6 that our DFT code gives in r²SCAN.", "Counted from the valence band's top, as the known error's measurements of such crystals are too, a shift tells as much of that top as of the atom's charge. Counted from the Fermi level, as most spectra are, the line would lie higher by up to that top's real distance from the conduction band. The top is r²SCAN's, whose error differs between kinds of state, so a small shift between two crystals with unlike tops may be the functional's.", "A positive shift is a higher binding energy than the reference's. The initial-state part is from the level's depth in the ground state, and the screening part is positive where the hole is screened less well than in the reference. Satellites, vibrations and surfaces are left out.", "The level's depth is from the crystal's own cell, and the screening part from two runs of the supercell with the same settings, with the hole and without. There the hole's atom is a species of its own, and the others may have softer PAW files.", "The reference was calculated at its measured structure.", "The remaining notes are on the crystal's structure and ground state.", "With spin–orbit coupling a gap in r²SCAN is usually too narrow, so it needn't be nearer the real one than the gap without."], "structure": {"cell": {"a": 5.964, "b": 5.624, "c": 8.437}, "sites": [["Bi", "4a", 0.062, 0.0049, 0], ["In", "4a", 0.0023, 0.5024, 0.2208], ["O", "4a", 0.0457, 0.6109, 0.4619], ["O", "4a", 0.1671, 0.163, 0.2253], ["O", "4a", 0.2046, 0.1971, 0.6427]], "relaxed_in": "r²SCAN", "starting_structure": "a calculated one from the Materials Project"}, "values": {"binding_energy_from_the_valence_band_top_eV": 442.87, "binding_energy_shift_eV": -1.03, "initial_state_part_eV": -2.53, "screening_part_eV": 1.5, "counted_from": "the valence band's top", "reference_counted_from": "the Fermi level"}, "ground_state": {"method": "r²SCAN", "program": "our DFT code", "energy_above_hull_meV_per_atom": 29, "magnetic_order": "none"}, "notes_on_the_results": {"notes": ["The remaining notes are on the crystal's structure and ground state.", "Without spin–orbit coupling, a wide gap in r²SCAN of an oxide of Bi is typically within about 10% of the measured edge of absorption."]}, "run_times": {"this_property": ["Our DFT code, r²SCAN DFPT permittivity and Born charges with their ground state (20 atoms, 36 k-points, 144-point k-mesh for the field's response in a reduced basis): 2.3 min on 16 vCPUs (AMD EPYC).", "pydefect, image-charge correction: 2 s on 4 vCPUs (AMD EPYC).", "Its runs, timed or not, include those on its reference."]}}